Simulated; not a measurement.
{"reaction": "Li(dmamp) → Li + dmamp", "what": "Loss of dmamp from (1-dimethylamino-2-methyl-2-propoxo)lithium as a radical, in the gas", "ligands": {"dmamp": "1-dimethylamino-2-methyl-2-propoxo"}, "about": "Each species is calculated as one uncharged molecule in vacuum, in its lowest form found, whatever its form in a real solid, liquid or vapour. Molecules are chosen to fill series, and some have never been made.", "series": ["Loss of dmamp from M(dmamp) as a radical, in the gas", "Loss of X from LiX as a radical, in the gas"], "method": {"program": "The DFT code, in Gaussian basis sets, with all electrons and scalar relativity (X2C).", "structures": "Shapes, conformers and spins were searched with the learned potential OrbMol-v2. The lowest few of each spin were then relaxed in PBE0-D3(BJ), which also gave the harmonic vibrations. That used x2c-TZVPPall on C and H, and the energies' basis on other atoms.", "energies": "Single points on those structures, each with a search for lower electronic states, in x2c-TZVPPall (quadruple zeta from K on) with added diffuse functions, and with no counterpoise correction. Open shells are unrestricted, and so is a singlet where that lowers it. Each species has the spin that is lowest in ωB97M-V, which is the main method. ωB97M(2) is a double hybrid.", "CCSD(T)": "On restricted Hartree–Fock orbitals, in x2c-TZVPPall, plus MP2's change on going to x2c-QZVPPall with added diffuse functions. Hf to Hg instead have cc-pwCVTZ-PP and cc-pwCVQZ-PP, with core potentials. The valence is correlated, with any shells just under it, and the rest is frozen. It isn't extrapolated to a complete basis.", "thermal_terms": "An ideal gas at 1 bar, of rigid rotors with PBE0-D3(BJ)'s unscaled harmonic vibrations. The entropy of modes under about 100 cm⁻¹ is damped by Grimme's formula. Only one conformer counts, so entropies and free energies of floppy molecules are rough. All the methods share these terms, and the spin–orbit shift.", "charges_and_bond_orders": "Intrinsic charges and spin populations come from the DFT code's own form of intrinsic atomic orbitals, and bond orders are Wiberg–Mayer indices in similar orbitals.", "spin_orbit_coupling": "Only degenerate radicals' first-order lowering is counted, from their PBE0 orbitals, or for a free atom from the DFT code's built-in PBE atom."}, "check_against_measurements": "This reaction counts as unchecked, as the check had too few cases like it. On 36 measured main-group bond enthalpies (nearly all to H, halogens or alkyls, and none of them to Ga or In), ωB97M-V is off by a mean of 10 kJ/mol (3.1%), and passes the marks that were set beforehand.", "check_of_the_search": "Of 139 random reactions that were searched again, with 2.5 times the effort and other random starts, 0 of 263 species and 2 of 32 saddles came out over 4 kJ/mol lower. The largest fall in a barrier was 41 kJ/mol (13%). The reaction enthalpies moved by a mean of 0.1 kJ/mol (0.04%). That leaves out 1 whose repeat hadn't ended.", "doubts": ["Some of these results are doubtful; see the notes after them."], "products_less_reactants": {"enthalpy_at_298_K_kJ_per_mol": {"ωB97M-V": 415.3, "PBE0-D3(BJ)": 380.7, "r²SCAN-D4": 367.0, "ωB97M(2)": 412.3, "CCSD(T)": 429.2}, "agreement": "The 5 values agree on its sign. They span 62 kJ/mol, or 15% of ωB97M-V's.", "its_parts_kJ_per_mol": {"ωB97M-V electronic energy": 421.5, "spin–orbit shift": 0.0, "PBE0-D3(BJ) zero-point energy": -11.3, "heating to 298 K": 5.0}, "PBE0-D3(BJ)_entropy_at_298_K_J_per_mol_K": 138, "ωB97M-V_Gibbs_energy_at_1_bar_kJ_per_mol": {"298 K": 374, "500 K": 346, "700 K": 318}, "D3(BJ)_dispersion's_part_of_PBE0's_value_kJ_per_mol": 7.4}, "the_broken_bond_in_PBE0-D3(BJ)": {"ligand": "dmamp", "binds": "by 2 of its 2 possible donor atoms", "distances_Å": {"Li–O": 1.688, "Li–N": 2.018}, "sum_of_those_bonds'_orders": 0.29, "ligand's_intrinsic_charge_e": -0.87, "ligand's_Bader_charge_e": -0.9, "electronic_energy_to_part_the_unrelaxed_fragments_kJ_per_mol": 430, "their_relaxation_afterwards_kJ_per_mol": {"the rest": 0, "the ligand": -44}}, "ceilings_on_the_rate": {"method": "A rough ceiling, as no path was searched: the equilibrium constant, times the rate at which the two products would rejoin if every collision of hard spheres 5 Å across did so, and at most kT/h. A barrier to rejoining, a change of spin or the need to line up makes the real rate lower, perhaps by powers of ten. It's the forward rate alone, in the high-pressure limit, so a small molecule at a reactor's pressure can be far slower, and a surface far faster. The rates aren't checked against measurements, and an error of 10 kJ/mol changes one 8-fold at 300 °C. The methods share their entropies, whose error can be tenfold too, and isn't in the spread.", "200 °C": {"log10_of_the_rate_per_s": {"ωB97M-V": -28.5, "PBE0-D3(BJ)": -24.6, "r²SCAN-D4": -23.1, "ωB97M(2)": -28.1, "CCSD(T)": -30.0}, "spread_across_methods_in_powers_of_ten": 6.9, "in_ωB97M-V": {"set_by": "the products' parting", "ΔH_kJ_per_mol": 416, "log10_of_the_prefactor_of_exp(−ΔH/RT)_per_s": 17.5}}, "300 °C": {"log10_of_the_rate_per_s": {"ωB97M-V": -20.5, "PBE0-D3(BJ)": -17.3, "r²SCAN-D4": -16.1, "ωB97M(2)": -20.2, "CCSD(T)": -21.7}, "spread_across_methods_in_powers_of_ten": 5.7, "in_ωB97M-V": {"set_by": "the products' parting", "ΔH_kJ_per_mol": 417, "log10_of_the_prefactor_of_exp(−ΔH/RT)_per_s": 17.5}}, "400 °C": {"log10_of_the_rate_per_s": {"ωB97M-V": -14.9, "PBE0-D3(BJ)": -12.2, "r²SCAN-D4": -11.1, "ωB97M(2)": -14.6, "CCSD(T)": -16.0}, "spread_across_methods_in_powers_of_ten": 4.8, "in_ωB97M-V": {"set_by": "the products' parting", "ΔH_kJ_per_mol": 417, "log10_of_the_prefactor_of_exp(−ΔH/RT)_per_s": 17.5}}}, "species": [{"species": "Li(dmamp)", "name": "(1-dimethylamino-2-methyl-2-propoxo)lithium", "formula": "C6H14LiNO", "spin": "singlet", "starts_relaxed": {"by the learned potential": 24, "by DFT, until clearly higher": 2}, "in_PBE0-D3(BJ)": {"bonds_to_the_centre": [{"ligand": "dmamp", "count": 1, "binds": "by 2 of its 2 possible donor atoms", "distances_Å": {"Li–O": 1.688, "Li–N": 2.018}, "sum_of_those_bonds'_orders": 0.29, "ligand's_intrinsic_charge_e": -0.87}], "angles_degrees": {"N–Li–O": [96]}, "centre's_charge_e": {"intrinsic": 0.87, "Bader": 0.9}, "dipole_moment_D": 5.5, "highest_filled_level_eV": -5.42, "orbital_gap_eV": 4.78, "zero_point_energy_kJ_per_mol": 525.4, "entropy_at_298_K_J_per_mol_K": 412, "strongest_harmonic_infrared_bands_[cm⁻¹,km/mol]": [[767, 84], [1184, 53], [2989, 111], [3086, 58], [3135, 57]], "atoms_Å": "Li 0.000 0.000 0.000; O 0.536 0.154 1.593; C 1.192 -0.956 2.052; C 0.527 -1.495 3.326; C 2.652 -0.634 2.412; C 1.102 -2.114 1.005; N 1.051 -1.675 -0.403; C 0.611 -2.776 -1.245; C 2.343 -1.192 -0.873; H -0.533 -1.677 3.135; H 0.603 -0.743 4.113; H 0.986 -2.422 3.685; H 2.648 0.128 3.193; H 3.203 -0.223 1.565; H 3.193 -1.509 2.783; H 1.912 -2.850 1.136; H 0.160 -2.640 1.183; H -0.372 -3.122 -0.924; H 1.303 -3.630 -1.202; H 0.543 -2.448 -2.285; H 3.132 -1.946 -0.738; H 2.279 -0.952 -1.937; H 2.626 -0.295 -0.327"}}, {"species": "Li", "name": "lithium atom", "formula": "Li", "spin": "doublet", "⟨S²⟩_in_ωB97M-V": 0.75, "in_PBE0-D3(BJ)": {"centre's_intrinsic_spin_population": 1.0, "dipole_moment_D": 0.0, "highest_filled_level_eV": -3.81, "orbital_gap_eV": 3.04, "zero_point_energy_kJ_per_mol": 0.0, "entropy_at_298_K_J_per_mol_K": 139, "atoms_Å": "Li 0.000 0.000 0.000"}}, {"species": "dmamp", "name": "1-dimethylamino-2-methyl-2-propoxyl radical", "formula": "C6H14NO", "smiles": "CN(C)CC(C)(C)[O]", "spin": "doublet", "⟨S²⟩_in_ωB97M-V": 0.758}], "notes_on_the_results": {"doubts": ["The DFT code warned of dmamp in CCSD(T) (large singles), so that method's value is less sure."]}, "run_times": ["search over shapes, conformers and spins, with the learned potential OrbMol-v2, 2 runs (22 to 23 atoms): 57 to 70 s each on 4 vCPUs (AMD EPYC, Intel Xeon).", "PBE0-D3(BJ) relaxations and vibrations, in the DFT code, 2 runs (22 to 23 atoms): 129 to 218 s each on 8 vCPUs (AMD EPYC).", "single points in four functionals, with PBE0's charges and bond orders, in the DFT code, 2 runs (22 to 23 atoms): 93 to 152 s each on 8 vCPUs (AMD EPYC).", "PBE0-D3(BJ) relaxations and vibrations, in the DFT code (1 atoms): 8 s on 4 vCPUs (AMD EPYC).", "single points in four functionals, with PBE0's charges and bond orders, in the DFT code (1 atoms): 13 s on 4 vCPUs (AMD EPYC).", "CCSD(T) in a triple-zeta basis, and MP2 in a quadruple-zeta one, in the DFT code, 2 runs (22 to 23 atoms): 379 to 1,587 s each on 32 vCPUs (AMD EPYC, Intel Xeon).", "CCSD(T) in a triple-zeta basis, and MP2 in a quadruple-zeta one, in the DFT code (1 atoms): 5 s on 4 vCPUs (AMD EPYC).", "CCSD(T) in a triple-zeta basis, and MP2 in a quadruple-zeta one, in the DFT code, in which at least one calculation stopped for want of memory (22 atoms): 692 s on 16 vCPUs (AMD EPYC).", "PBE0-D3(BJ) single points of the two unrelaxed fragments, in the DFT code (22 atoms): 27 s on 8 vCPUs (AMD EPYC)."]}